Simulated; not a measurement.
{"formula": "BaPt5Ga3", "space_group": "Cmcm", "property": "Bader charges", "method": {"name": "r²SCAN, with Bader's analysis of the density", "program": "our DFT code", "known_error": "In our tests on over 100 crystals, our DFT code's and VASP's mean charges of an element differed by 0.01 e in the median, and by about 0.3 e at most, in perchlorates, where our DFT code's match a calculation with all the electrons."}, "notes": ["Sites are numbered by element in the order of the structure's list, and are given only where an element's atoms differ by 0.05 e or more.", "A Bader charge is not an oxidation state: in a salt it's usually smaller, and in an alloy it also counts how the atoms share the space.", "Our own script averages the atoms' charges, and gives any maximum of the density on a bond between two like atoms of a non-metal or metalloid to those atoms.", "Electrons between the atoms, as in an electride, count as an atom's unless the density has a maximum there.", "The values leave out spin–orbit coupling."], "values": {"mean_charges_e": {"Ba": 1.37, "Pt": -0.69, "Ga": 0.7}, "charges_of_unlike_sites_e": {"Pt1": -0.54, "Pt2": -0.72, "Pt3": -0.74}, "mean_basin_volumes_Å3": {"Ba": 25.6, "Pt": 21.3, "Ga": 12.7}}, "structure": {"cell": {"a": 4.09, "b": 13.02, "c": 12.794}, "sites": [["Ba", "4c", 0, 0.1687, 0.25], ["Pt", "4a", 0, 0, 0], ["Pt", "8f", 0, 0.1979, 0.57], ["Pt", "8f", 0, 0.4509, 0.1432], ["Ga", "4c", 0, 0.8979, 0.25], ["Ga", "8f", 0, 0.3808, 0.5395]], "relaxed_in": "r²SCAN", "starting_structure": "a calculated one from the Alexandria database"}, "ground_state": {"method": "r²SCAN", "program": "our DFT code", "energy_above_hull_meV_per_atom": 30, "magnetic_order": "none"}, "run_times": {"this_property": ["Our DFT code, r²SCAN single point with Bader charges (18 atoms, 288 k-points): 27 s on 16 vCPUs (AMD EPYC)."]}}